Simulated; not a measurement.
{"subject": "Diffusion of Ti in place of Si, with one Si vacancy, along the Σ5 (210)[001] symmetric tilt boundary of NiSi2 (fluorite)", "series": ["Vacancies, alone or with a guest, diffusing along the Σ5 (210)[001] symmetric tilt boundary of NiSi2 (fluorite), in which the moving element changes", "Diffusion of Ti in place of Si, with one Si vacancy, along grain boundaries of NiSi2 (fluorite), in which the boundary changes"], "method": "Plane-wave PAW r²SCAN, at a cutoff of 480 eV, with no spin–orbit coupling, zero-point energy, tunnelling or entropy. The periodic cell has 252 sites and one defect, 10.8 Å from its images. Its size is fixed, as are the atoms at its second boundary, 12.9 Å away. The perfect crystal's cell has 96 sites, and meshes that are about as dense. A learned potential proposed the defect's forms and the hops between them, some of several atoms at once, within about 4.5 Å of the boundary. An optimiser of ours then relaxed on r²SCAN's forces the forms that might be lowest, and the forms and saddles of the lowest routes, aiming at 0.03 eV/Å, on 3 k-points and with a Gaussian smearing of 0.25 eV. Those runs had no spin. It passed by those of the host's hops that the potential, corrected by the case's DFT results, put about 0.3 eV or more under their route's top. For some lesser hop it found only a path that stays under the route's top, and no saddle. Hops in which atoms pass from site to site in a ring round the cell, or that take an antisite about half its width from the rest of the defect, were left out. Each relaxed hop was traced from end to end, in steps that move no atom by more than about 1 Å, so a short one may have no points but its ends and its top. No frequencies were calculated. Each energy is a single point on 19 k-points, with a search for lower electronic states, extrapolated from a smearing of 0.15 eV. There the program solves a few k-points and interpolates to the rest, and the search's trials take a coarser mesh. The other methods are such single points on r²SCAN's deciding structures, on 19 k-points, scaled to their own volume of NiSi2: PBEsol (360 eV, lengths × 1.0007) and RPBE (360 eV, lengths × 1.0174). Lengths, charges and moments are r²SCAN's. A route is a chain of hops that carries Ti on without end, at least partly along the named direction, and its migration barrier is its highest point over that defect's lowest form. A guest and its vacancy or extra atom travel together, within about half the cell's width, so routes on which they part are left out. Of the host's atoms only Si was sent from site to site, so forms and routes with antisites weren't sought, though any that turned up count. They could raise or lower the barrier. Each migration barrier counts from the lowest state in its own cell, so where the boundary binds the mover it can have a higher one than the crystal and still carry more.", "known_errors": "In random cases without a gap, a second search, twice as hard and on another potential, changed the easiest direction's value by 0.03 eV on average (2% of the mean value), and by over 0.1 eV in 4 of 32, and the other direction's by 0.02 eV on average (1% of the mean value), and by over 0.1 eV in 3 of 32. In tests, mostly of metals' grain boundaries, a new search in a cell of about twice the area changed the easiest direction's value by 0.15 eV on average (8% of the mean value), and by over 0.1 eV in 7 of 12, and the other direction's by 0.13 eV on average (6% of the mean value), and by over 0.1 eV in 3 of 11. One ordered boundary or interface at 0 K isn't a real one, which is more disordered and has many routes. ", "lab_check": "Too few measurements could be compared to pass or fail our migration barriers in conducting compounds. The mean error of r²SCAN was 1.56 eV for 3 loosely measured activation energies of guests in films of TiN (205% of their size, with all of ours too high). Such measurements disagree widely, and a film may have open gaps between its grains.", "clean_boundary": {"method": "r²SCAN", "crystal": "fluorite", "sigma": 5, "disorientation_deg": 36.87, "energy_J_m2": 0.953, "excess_volume_A": 0.22, "roomiest_hole_radius_A": 2.45, "roomiest_hole_radius_in_the_bulk_A": 2.33, "repeat_in_coincidence_cells": 2, "found_by": "A search of 6,243 trials on interatomic potentials, ranked by the learned PET-MAD, varied the grains' slide, the boundary's number of atoms and its repeat, at the crystal's composition. r²SCAN relaxed the lowest candidates, and this is the lowest of those that ended soundly, or the simplest that ties with it. Another form lies within 3% of its energy.", "parted_faces": "That work of separation is to the faces that its cut leaves. "}, "in_the_perfect_crystal": [{"defect": "Ti in place of Si, with one Si vacancy", "searched": {"PET-MAD": {"starts": 109, "forms": 13, "paths": 45}, "r²SCAN": {"forms": 6, "paths": 2}}, "forms": [{"form": "A", "Ti": {"neighbours_A": {"Si": [2.44, 2.44, 2.44, 2.44, 2.45, 2.45], "Ni": [2.77, 2.77, 2.77, 2.77, 2.77, 2.77]}, "next_atom_beyond_those_A": 4.38, "Voronoi_volume_A3": 13.5, "from_the_nearest_Si_site_A": 2.33, "Bader_charge_e": 1.26}, "emptiest_Si_site_before_it_was_emptied": {"neighbours_A": {"Ni": [2.33, 2.33, 2.33, 2.33], "Si": [2.69, 2.69, 2.69, 2.69, 2.69, 2.69]}, "next_atom_beyond_those_A": 3.81, "Voronoi_volume_A3": 14.0}, "nearest_atom_to_that_site_now_A": 2.33, "Ti_to_that_A": 2.33, "over_the_lowest_form_eV": {"r²SCAN": 0.0}}, {"form": "B", "Ti": {"neighbours_A": {"Ni": [2.36, 2.41, 2.41, 2.43], "Si": [2.68, 2.68, 2.7, 2.7, 2.72, 2.72]}, "next_atom_beyond_those_A": 3.81, "Voronoi_volume_A3": 14.6, "from_the_nearest_Si_site_A": 0.04, "Bader_charge_e": 1.43}, "emptiest_Si_site_before_it_was_emptied": {"neighbours_A": {"Ni": [2.33, 2.33, 2.33, 2.33], "Si": [2.69, 2.69, 2.69, 2.69, 2.69, 2.69]}, "next_atom_beyond_those_A": 3.81, "Voronoi_volume_A3": 14.0}, "nearest_atom_to_that_site_now_A": 2.42, "Ti_to_that_A": 3.77, "over_the_lowest_form_eV": {"r²SCAN": 0.07}}, {"form": "C", "Ti": {"neighbours_A": {"Ni": [2.37, 2.37, 2.48, 2.48], "Si": [2.71, 2.71, 2.71, 2.71, 2.86]}, "next_atom_beyond_those_A": 3.59, "Voronoi_volume_A3": 16.4, "from_the_nearest_Si_site_A": 0.21, "Bader_charge_e": 1.44}, "emptiest_Si_site_before_it_was_emptied": {"neighbours_A": {"Ni": [2.33, 2.33, 2.33, 2.33], "Si": [2.69, 2.69, 2.69, 2.69, 2.69, 2.69]}, "next_atom_beyond_those_A": 3.81, "Voronoi_volume_A3": 14.0}, "nearest_atom_to_that_site_now_A": 2.42, "Ti_to_that_A": 2.49, "over_the_lowest_form_eV": {"r²SCAN": 0.38}}], "main_hops": [{"hop": 1, "between_forms": ["C", "C"], "atoms_that_move_A": [["Ti", 2.28]], "Ti_at_the_top": {"neighbours_A": {"Ni": [2.3, 2.3]}, "next_atom_beyond_those_A": 2.94, "Voronoi_volume_A3": 18.0, "Bader_charge_e": 1.39, "moment_muB": 0.87}, "top_over_its_two_ends_eV": {"r²SCAN": [0.48, 0.48]}, "top_over_the_lowest_form_eV": {"r²SCAN": 0.86}}, {"hop": 2, "between_forms": ["B", "C"], "atoms_that_move_A": [["Si", 2.49]], "Si_at_the_top": {"neighbours_A": {"Ni": [2.18, 2.2]}, "next_atom_beyond_those_A": 2.62, "Voronoi_volume_A3": 17.2, "Bader_charge_e": 0.35}, "top_over_its_two_ends_eV": {"r²SCAN": [1.37, 1.05]}, "top_over_the_lowest_form_eV": {"r²SCAN": 1.43}}], "lowest_route_in_any_direction": {"hops_in_a_repeat": 10, "repeat_A": 5.38, "highest_hop": 2, "migration_barrier_eV": {"r²SCAN": 1.43, "PBEsol": 1.31, "RPBE": 1.37}}}], "at_the_boundary": [{"defect": "Ti in place of Si, with one Si vacancy", "searched": {"PET-MAD": {"starts": 682, "forms": 504, "paths": 1017}, "r²SCAN": {"forms": 52, "paths": 39, "further_tops_looked_at": 49}}, "forms": [{"form": "A", "Ti": {"height_A": 0.21, "neighbours_A": {"Si": [2.45, 2.53, 2.56, 2.56, 2.59, 2.6, 2.66], "Ni": [2.83, 2.88, 2.89, 2.97, 3.01, 3.04]}, "next_atom_beyond_those_A": 4.34, "Voronoi_volume_A3": 14.5, "from_the_nearest_Si_site_A": 2.19, "Bader_charge_e": 1.33}, "emptiest_Si_site_before_it_was_emptied": {"height_A": 0.16, "neighbours_A": {"Ni": [2.28, 2.33, 2.39], "Si": [2.48, 2.56, 2.58, 2.59, 2.63, 2.89]}, "next_atom_beyond_those_A": 3.53, "Voronoi_volume_A3": 14.2}, "nearest_atom_to_that_site_now_A": 2.32, "Ti_to_that_A": 2.4, "over_the_lowest_form_eV": {"r²SCAN": 0.0}}, {"form": "B", "Ti": {"height_A": 0.21, "neighbours_A": {"Si": [2.46, 2.55, 2.56, 2.58, 2.58, 2.62, 2.63], "Ni": [2.85, 2.91, 2.93, 2.95, 2.98, 3.04]}, "next_atom_beyond_those_A": 4.18, "Voronoi_volume_A3": 14.5, "from_the_nearest_Si_site_A": 2.19, "Bader_charge_e": 1.31}, "emptiest_Si_site_before_it_was_emptied": {"height_A": 0.16, "neighbours_A": {"Ni": [2.28, 2.33, 2.39], "Si": [2.48, 2.56, 2.58, 2.59, 2.63, 2.89]}, "next_atom_beyond_those_A": 3.53, "Voronoi_volume_A3": 14.2}, "nearest_atom_to_that_site_now_A": 2.33, "Ti_to_that_A": 2.42, "host_atoms_well_off_their_sites": 1, "over_the_lowest_form_eV": {"r²SCAN": 0.34}}, {"form": "C", "Ti": {"height_A": 0.0, "neighbours_A": {"Si": [2.57, 2.61, 2.62, 2.66, 2.68, 2.75, 2.92], "Ni": [2.61, 2.75, 2.79, 2.83, 2.93, 2.97]}, "next_atom_beyond_those_A": 3.48, "Voronoi_volume_A3": 15.3, "from_the_nearest_Si_site_A": 2.27, "Bader_charge_e": 1.38}, "emptiest_Si_site_before_it_was_emptied": {"height_A": 1.98, "neighbours_A": {"Ni": [2.32, 2.32, 2.36, 2.48], "Si": [2.53, 2.55, 2.63, 2.71, 2.75, 2.83]}, "next_atom_beyond_those_A": 3.64, "Voronoi_volume_A3": 13.9}, "nearest_atom_to_that_site_now_A": 2.34, "Ti_to_that_A": 2.42, "host_atoms_well_off_their_sites": 1, "over_the_lowest_form_eV": {"r²SCAN": 1.0}}, {"form": "D", "Ti": {"height_A": 0.12, "neighbours_A": {"Si": [2.51, 2.56, 2.63, 2.64, 2.64, 2.68, 2.79], "Ni": [2.57, 2.73, 2.74, 2.86, 2.9, 3.03]}, "next_atom_beyond_those_A": 3.33, "Voronoi_volume_A3": 14.4, "from_the_nearest_Si_site_A": 2.36, "Bader_charge_e": 1.35}, "emptiest_Si_site_before_it_was_emptied": {"height_A": 0.91, "neighbours_A": {"Ni": [2.27, 2.33, 2.38, 2.39], "Si": [2.48, 2.53, 2.73]}, "next_atom_beyond_those_A": 3.04, "Voronoi_volume_A3": 15.2}, "nearest_atom_to_that_site_now_A": 2.3, "Ti_to_that_A": 2.51, "host_atoms_well_off_their_sites": 1, "over_the_lowest_form_eV": {"r²SCAN": 1.0}}, {"form": "E", "Ti": {"height_A": 1.86, "neighbours_A": {"Ni": [2.44, 2.49, 2.56, 2.62], "Si": [2.61, 2.72, 2.9, 2.92, 3.04, 3.06]}, "next_atom_beyond_those_A": 3.52, "Voronoi_volume_A3": 17.2, "from_the_nearest_Si_site_A": 0.21, "Bader_charge_e": 1.45}, "emptiest_Si_site_before_it_was_emptied": {"height_A": 1.98, "neighbours_A": {"Ni": [2.32, 2.32, 2.36, 2.48], "Si": [2.53, 2.55, 2.63, 2.71, 2.75, 2.83]}, "next_atom_beyond_those_A": 3.64, "Voronoi_volume_A3": 13.9}, "nearest_atom_to_that_site_now_A": 2.29, "Ti_to_that_A": 2.5, "over_the_lowest_form_eV": {"r²SCAN": 1.23}}, {"form": "F", "Ti": {"height_A": 1.78, "neighbours_A": {"Ni": [2.36, 2.59, 2.82], "Si": [2.47, 2.67, 2.69, 2.77, 2.99, 3.0]}, "next_atom_beyond_those_A": 3.17, "Voronoi_volume_A3": 17.4, "from_the_nearest_Si_site_A": 1.1, "Bader_charge_e": 1.41}, "emptiest_Si_site_before_it_was_emptied": {"height_A": 1.93, "neighbours_A": {"Ni": [2.33, 2.36, 2.38, 2.45], "Si": [2.56, 2.63, 2.67, 2.79, 2.83]}, "next_atom_beyond_those_A": 3.15, "Voronoi_volume_A3": 14.9}, "nearest_atom_to_that_site_now_A": 1.74, "Ti_to_that_A": 1.74, "over_the_lowest_form_eV": {"r²SCAN": 1.58}}, {"form": "G", "Ti": {"height_A": 0.0, "neighbours_A": {"Ni": [2.26, 2.41, 2.54], "Si": [2.56, 2.59, 2.62, 2.71, 2.75]}, "next_atom_beyond_those_A": 3.25, "Voronoi_volume_A3": 15.8, "from_the_nearest_Si_site_A": 0.21, "Bader_charge_e": 1.38}, "emptiest_Si_site_before_it_was_emptied": {"height_A": 0.16, "neighbours_A": {"Ni": [2.28, 2.33, 2.39], "Si": [2.48, 2.56, 2.58, 2.59, 2.63, 2.89]}, "next_atom_beyond_those_A": 3.53, "Voronoi_volume_A3": 14.2}, "nearest_atom_to_that_site_now_A": 2.39, "Ti_to_that_A": 2.75, "over_the_lowest_form_eV": {"r²SCAN": 1.63}}], "main_hops": [{"hop": 1, "between_forms": ["E", "F"], "atoms_that_move_A": [["Ti", 1.65]], "Ti_at_the_top": {"height_A": 1.84, "neighbours_A": {"Ni": [2.34, 2.54, 3.04], "Si": [2.62, 2.7, 2.76, 2.93, 2.95]}, "next_atom_beyond_those_A": 3.13, "Voronoi_volume_A3": 18.0, "Bader_charge_e": 1.41, "moment_muB": 0.46}, "top_over_its_two_ends_eV": {"r²SCAN": [0.49, 0.14]}, "top_over_the_lowest_form_eV": {"r²SCAN": 1.72}}, {"hop": 2, "between_forms": ["D", "C"], "atoms_that_move_A": [["Si", 2.25]], "Si_at_the_top": {"height_A": 1.53, "neighbours_A": {"Ni": [2.3, 2.32], "Si": [2.42], "Ti": [2.52]}, "next_atom_beyond_those_A": 2.92, "Voronoi_volume_A3": 17.5, "Bader_charge_e": -0.02}, "top_over_its_two_ends_eV": {"r²SCAN": [0.9, 0.91]}, "top_over_the_lowest_form_eV": {"r²SCAN": 1.91}}, {"hop": 3, "between_forms": ["G", "B"], "atoms_that_move_A": [["Ti", 2.43], ["Si", 1.0]], "Ti_at_the_top": {"height_A": 0.22, "neighbours_A": {"Ni": [2.28, 2.38, 2.6], "Si": [2.54, 2.57, 2.74]}, "next_atom_beyond_those_A": 3.0, "Voronoi_volume_A3": 16.4, "Bader_charge_e": 1.37}, "top_over_its_two_ends_eV": {"r²SCAN": [0.32, 1.61]}, "top_over_the_lowest_form_eV": {"r²SCAN": 1.94}}], "lowest_route_along_[001]": {"hops_in_a_repeat": 33, "repeat_A": {"[001]": 10.77, "[1-20]": 0.0}, "highest_hop": 2, "migration_barrier_eV": {"r²SCAN": 1.91, "PBEsol": 1.62, "RPBE": 1.56}}, "lowest_route_along_[1-20]": {"hops_in_a_repeat": 16, "repeat_A": {"[001]": 2.69, "[1-20]": 6.02}, "highest_hop": 3, "migration_barrier_eV": {"r²SCAN": 1.94, "PBEsol": 1.86, "RPBE": 1.78}}}], "result": {"in the perfect crystal": {"migration_barrier_eV": {"r²SCAN": 1.43, "PBEsol": 1.31, "RPBE": 1.37}}, "along [001]": {"migration_barrier_eV": {"r²SCAN": 1.91, "PBEsol": 1.62, "RPBE": 1.56}}, "along [1-20]": {"migration_barrier_eV": {"r²SCAN": 1.94, "PBEsol": 1.86, "RPBE": 1.78}}, "segregation_energy_eV_negative_if_bound": {"r²SCAN": -0.68, "PBEsol": -0.79, "RPBE": -0.73}, "easiest_top_over_the_lowest_state_in_the_perfect_crystal_eV": {"r²SCAN": 1.22, "PBEsol": 0.82, "RPBE": 0.83}, "easiest_direction_less_the_perfect_crystal_eV": {"r²SCAN": 0.47, "PBEsol": 0.31, "RPBE": 0.19}, "agreement": "The methods agree on the sign. In r²SCAN, PBEsol and RPBE the migration barrier is higher along the boundary. They span 0.28 eV, or 60% of the largest.", "with_the_segregation_energy_counted": {"about": "That difference plus the segregation energy is the change in the activation energy of the flux that this defect carries, while it's dilute and in equilibrium with the perfect crystal. A strongly bound one soon fills its sites, and then gains less. Another defect may carry more.", "easiest_direction_less_the_perfect_crystal_eV": {"r²SCAN": -0.21, "PBEsol": -0.49, "RPBE": -0.53}, "agreement": "The methods agree on the sign. In r²SCAN, PBEsol and RPBE that flux has a lower activation energy along the boundary. They span 0.32 eV, or 60% of the largest."}, "log10_rates": {"about": "The common logarithm of (kT/h) exp(−E/kT), per second, with that migration barrier as E. The prefactor is assumed, and entropies and correlation are left out, so it may be off by a few powers of ten. It's for a defect that is already there.", "at_100_C": {"easiest direction": {"r²SCAN": -12.9, "PBEsol": -9.0, "RPBE": -8.2, "spread": 4.7}, "perfect crystal": {"r²SCAN": -6.4, "PBEsol": -4.8, "RPBE": -5.6, "spread": 1.6}}, "at_400_C": {"easiest direction": {"r²SCAN": -1.2, "PBEsol": 1.0, "RPBE": 1.5, "spread": 2.7}, "perfect crystal": {"r²SCAN": 2.4, "PBEsol": 3.3, "RPBE": 2.9, "spread": 0.9}}}}, "structures": {"of": "Ti in place of Si, with one Si vacancy, at the boundary, relaxed in r²SCAN", "cell_A": [[10.7722, 0.0, 0.0], [5.3861, 12.0437, 0.0], [0.0, 0.0, 25.7388]], "boundary_at_z_A": 12.87, "symbols": "Ni Ni Ni Ni Ni Ni Ni Ni Ni Ni Ni Ni Ni Ni Si Si Si Si Si Si Si Si Si Si Si Si Si Si Si Si Si Si Si Si Si Si Si Si Si Si Si Si Ni Ni Ni Ni Ni Ni Ni Ni Ni Ni Ni Ni Ni Ni Ni Ni Ni Ni Ni Ni Ni Ni Ni Ni Ni Ni Ni Ni Ni Ni Ni Ni Ni Ni Ni Ni Ni Ni Ni Ni Ni Ni Ni Ni Ni Ni Ni Ni Ni Ni Ni Ni Ni Ni Ni Ni Ni Ni Ni Ni Ni Ni Ni Ni Ni Ni Ni Ni Ni Ni Si Si Si Si Si Si Si Si Si Si Si Si Si Si Si Si Si Si Si Si Si Si Si Si Si Si Si Si Si Si Si Si Si Si Si Si Si Si Si Si Si Si Si Si Si Si Si Si Si Si Si Si Si Si Si Si Si Si Si Si Si Si Si Si Si Si Si Si Si Si Si Si Si Si Si Si Si Si Si Si Si Si Si Si Si Si Si Si Si Si Si Si Si Si Si Si Si Si Si Si Si Si Si Si Si Si Si Si Si Si Si Si Si Si Si Si Si Si Si Si Si Si Si Si Si Si Si Si Si Si Si Si Si Si Si Si Si Si Ti", "lowest_form_A": [[2.7, 5.97, 0.09], [7.93, 6.08, 0.41], [4.0, 7.81, 1.36], [-0.06, 3.63, 1.92], [2.58, 9.78, 1.99], [2.78, 9.78, 24.13], [-0.1, 3.77, 24.14], [10.78, 11.99, 0.09], [16.01, 12.1, 0.41], [12.08, 13.83, 1.36], [8.02, 9.65, 1.92], [10.65, 15.8, 1.99], [10.86, 15.8, 24.13], [7.97, 9.79, 24.14], [1.38, 4.05, 0.1], [4.01, 4.06, 0.12], [-1.51, 4.12, 0.16], [4.1, 9.95, 0.28], [1.2, 1.73, 1.26], [6.46, 7.84, 1.29], [1.62, 7.74, 1.3], [3.99, 5.5, 23.76], [6.82, 5.53, 23.78], [1.36, 5.6, 23.8], [-1.44, 5.64, 23.81], [6.92, 7.82, 24.72], [3.88, 7.79, 24.83], [2.76, 2.06, 25.24], [9.46, 10.07, 0.1], [12.09, 10.08, 0.12], [6.57, 10.14, 0.16], [12.18, 15.97, 0.28], [9.27, 7.75, 1.26], [14.54, 13.86, 1.29], [9.7, 13.76, 1.3], [12.07, 11.52, 23.76], [14.9, 11.56, 23.78], [9.44, 11.62, 23.8], [6.64, 11.66, 23.81], [15.0, 13.84, 24.72], [11.96, 13.81, 24.83], [10.84, 8.08, 25.24], [0.0, 7.23, 3.02], [5.46, 7.24, 3.23], [2.66, 4.87, 4.15], [5.41, 10.86, 4.21], [2.68, 8.41, 5.48], [0.06, 2.39, 5.51], [0.01, 6.0, 6.64], [5.4, 5.96, 6.7], [5.41, 9.59, 7.78], [2.72, 3.61, 7.78], [0.02, 1.1, 9.04], [2.71, 7.14, 9.05], [0.0, 4.75, 10.21], [5.43, 4.73, 10.33], [2.58, 2.24, 11.25], [5.39, 8.29, 11.31], [2.61, 6.04, 12.82], [-2.45, 5.97, 13.21], [1.39, 4.25, 14.25], [5.4, 8.5, 14.74], [2.8, 2.27, 14.88], [5.46, 4.79, 15.82], [-0.09, 4.8, 16.1], [2.68, 7.2, 17.11], [-0.02, 1.17, 17.06], [2.71, 3.65, 18.34], [5.33, 9.66, 18.35], [5.38, 6.04, 19.48], [-0.02, 6.08, 19.56], [-0.02, 2.46, 20.62], [2.68, 8.45, 20.66], [5.38, 10.95, 21.89], [2.68, 4.91, 21.94], [5.38, 7.29, 23.1], [-0.04, 7.33, 23.14], [8.08, 13.25, 3.02], [13.54, 13.26, 3.22], [10.73, 10.89, 4.14], [13.49, 16.88, 4.2], [10.76, 14.42, 5.48], [8.14, 8.4, 5.52], [8.1, 12.01, 6.65], [13.46, 11.99, 6.67], [13.48, 15.61, 7.76], [10.79, 9.63, 7.78], [8.09, 7.12, 9.08], [10.77, 13.18, 9.09], [8.07, 10.76, 10.25], [13.48, 10.76, 10.25], [10.73, 8.3, 11.25], [13.58, 14.29, 11.26], [10.74, 12.07, 12.99], [5.52, 12.06, 13.23], [9.39, 10.17, 14.2], [13.54, 14.42, 14.79], [10.92, 8.27, 14.89], [13.44, 10.86, 15.88], [8.01, 10.84, 16.08], [10.79, 13.21, 17.01], [8.07, 7.22, 17.06], [10.77, 9.68, 18.37], [13.4, 15.68, 18.37], [13.45, 12.07, 19.5], [8.07, 12.11, 19.54], [8.05, 8.47, 20.62], [10.75, 14.46, 20.64], [13.45, 16.96, 21.91], [10.75, 10.92, 21.95], [13.46, 13.31, 23.11], [8.04, 13.36, 23.14], [3.98, 5.64, 2.29], [1.37, 5.44, 2.31], [-1.4, 5.47, 2.36], [6.72, 5.47, 2.42], [4.02, 9.02, 3.6], [1.34, 3.01, 3.65], [4.01, 3.03, 3.69], [-1.32, 3.02, 3.74], [1.33, 6.63, 4.83], [-1.32, 6.61, 4.84], [4.04, 6.6, 4.89], [6.77, 6.6, 4.92], [4.03, 4.22, 5.99], [4.05, 10.21, 6.01], [1.38, 4.23, 6.01], [-1.33, 4.2, 6.01], [6.76, 7.76, 7.28], [1.38, 1.76, 7.28], [4.05, 7.78, 7.27], [1.36, 7.8, 7.28], [-1.34, 5.36, 8.43], [1.35, 5.38, 8.43], [6.73, 5.33, 8.53], [4.09, 5.35, 8.53], [6.73, 8.91, 9.62], [1.34, 2.97, 9.55], [4.06, 8.98, 9.65], [1.37, 9.0, 9.62], [1.38, 6.54, 10.86], [-1.41, 6.53, 10.97], [3.97, 6.49, 10.91], [6.87, 6.54, 11.02], [-1.49, 4.21, 11.84], [1.44, 4.23, 11.96], [2.6, 9.99, 12.36], [3.9, 8.04, 13.06], [1.37, 7.96, 13.02], [6.77, 6.7, 15.19], [1.3, 2.1, 13.16], [4.17, 10.34, 14.13], [-1.08, 4.21, 14.17], [3.72, 4.43, 14.22], [1.48, 6.4, 15.23], [-1.34, 6.57, 15.28], [1.36, 3.04, 16.48], [4.02, 8.96, 16.47], [1.4, 9.02, 16.58], [6.68, 9.01, 16.55], [4.07, 5.46, 17.58], [6.69, 5.45, 17.64], [1.35, 5.45, 17.75], [-1.4, 5.45, 17.78], [1.34, 7.84, 18.89], [1.34, 1.84, 18.85], [4.01, 7.82, 18.87], [6.7, 7.84, 18.85], [-1.37, 4.28, 20.12], [4.01, 10.28, 20.12], [1.35, 4.28, 20.13], [4.03, 4.27, 20.13], [6.71, 6.68, 21.28], [4.04, 6.66, 21.29], [-1.36, 6.72, 21.34], [1.31, 6.7, 21.36], [-1.38, 3.1, 22.41], [4.05, 9.08, 22.43], [1.31, 3.09, 22.5], [4.04, 3.06, 22.5], [12.06, 11.66, 2.29], [9.44, 11.47, 2.31], [6.68, 11.49, 2.36], [14.8, 11.49, 2.43], [12.1, 15.04, 3.6], [9.41, 9.03, 3.65], [12.09, 9.05, 3.69], [6.76, 9.04, 3.74], [9.4, 12.65, 4.83], [6.77, 12.63, 4.84], [12.11, 12.62, 4.87], [14.85, 12.62, 4.91], [12.1, 10.24, 5.99], [12.12, 16.23, 6.0], [9.45, 10.24, 6.0], [6.75, 10.22, 6.02], [14.83, 13.78, 7.26], [9.45, 7.78, 7.29], [12.11, 13.8, 7.28], [9.44, 13.82, 7.29], [6.76, 11.38, 8.44], [9.42, 11.4, 8.45], [14.81, 11.35, 8.47], [12.14, 11.38, 8.49], [14.84, 14.97, 9.53], [9.42, 8.99, 9.58], [12.16, 14.99, 9.65], [9.42, 15.03, 9.66], [9.46, 12.54, 10.9], [6.64, 12.49, 10.94], [12.09, 12.48, 10.93], [14.91, 12.42, 10.95], [6.53, 10.18, 11.89], [9.56, 10.22, 11.96], [10.68, 15.74, 12.32], [12.15, 13.94, 12.99], [9.37, 13.94, 13.02], [14.96, 13.98, 13.04], [9.48, 8.03, 13.16], [12.36, 16.3, 14.11], [6.94, 10.19, 14.18], [11.83, 10.3, 14.18], [9.47, 12.41, 15.16], [12.08, 12.62, 15.19], [14.87, 12.59, 15.23], [6.74, 12.57, 15.27], [9.45, 9.05, 16.46], [12.13, 15.06, 16.51], [9.48, 15.09, 16.54], [14.79, 15.04, 16.62], [12.12, 11.44, 17.7], [14.77, 11.43, 17.69], [9.42, 11.47, 17.75], [6.7, 11.46, 17.77], [9.43, 13.86, 18.84], [9.42, 7.86, 18.86], [12.08, 13.84, 18.86], [14.79, 13.86, 18.87], [6.71, 10.31, 20.1], [12.08, 16.31, 20.13], [9.41, 10.3, 20.15], [12.1, 10.27, 20.16], [14.79, 12.7, 21.29], [12.11, 12.69, 21.3], [6.73, 12.75, 21.33], [9.39, 12.72, 21.36], [6.7, 9.12, 22.41], [12.12, 15.1, 22.42], [9.38, 9.11, 22.5], [12.12, 9.07, 22.52], [5.43, 6.03, 13.08]], "top_of_the_easiest_route_A": [[2.7, 5.97, 0.09], [7.93, 6.08, 0.41], [4.0, 7.81, 1.36], [-0.06, 3.63, 1.92], [2.58, 9.78, 1.99], [2.78, 9.78, 24.13], [-0.1, 3.77, 24.14], [10.78, 11.99, 0.09], [16.01, 12.1, 0.41], [12.08, 13.83, 1.36], [8.02, 9.65, 1.92], [10.65, 15.8, 1.99], [10.86, 15.8, 24.13], [7.97, 9.79, 24.14], [1.38, 4.05, 0.1], [4.01, 4.06, 0.12], [-1.51, 4.12, 0.16], [4.1, 9.95, 0.28], [1.2, 1.73, 1.26], [6.46, 7.84, 1.29], [1.62, 7.74, 1.3], [3.99, 5.5, 23.76], [6.82, 5.53, 23.78], [1.36, 5.6, 23.8], [-1.44, 5.64, 23.81], [6.92, 7.82, 24.72], [3.88, 7.79, 24.83], [2.76, 2.06, 25.24], [9.46, 10.07, 0.1], [12.09, 10.08, 0.12], [6.57, 10.14, 0.16], [12.18, 15.97, 0.28], [9.27, 7.75, 1.26], [14.54, 13.86, 1.29], [9.7, 13.76, 1.3], [12.07, 11.52, 23.76], [14.9, 11.56, 23.78], [9.44, 11.62, 23.8], [6.64, 11.66, 23.81], [15.0, 13.84, 24.72], [11.96, 13.81, 24.83], [10.84, 8.08, 25.24], [0.01, 7.23, 3.01], [5.46, 7.24, 3.22], [2.66, 4.86, 4.15], [5.41, 10.86, 4.2], [2.68, 8.4, 5.48], [0.07, 2.37, 5.52], [0.02, 5.98, 6.61], [5.4, 5.96, 6.66], [5.4, 9.6, 7.76], [2.71, 3.59, 7.78], [-0.01, 1.08, 9.07], [2.73, 7.12, 9.04], [-0.03, 4.75, 10.21], [5.47, 4.7, 10.25], [2.65, 2.22, 11.26], [5.54, 8.19, 11.26], [2.81, 6.16, 13.31], [-2.64, 5.95, 13.47], [1.38, 4.26, 14.2], [5.48, 8.44, 14.79], [2.75, 2.26, 14.84], [5.36, 4.79, 15.92], [-0.07, 4.82, 16.08], [2.74, 7.2, 17.04], [-0.05, 1.19, 17.04], [2.69, 3.64, 18.35], [5.32, 9.67, 18.36], [5.35, 6.06, 19.52], [0.01, 6.08, 19.52], [-0.03, 2.45, 20.62], [2.67, 8.45, 20.65], [5.38, 10.95, 21.89], [2.67, 4.9, 21.95], [5.38, 7.29, 23.11], [-0.04, 7.33, 23.13], [8.09, 13.25, 3.02], [13.54, 13.26, 3.22], [10.73, 10.89, 4.15], [13.49, 16.88, 4.19], [10.76, 14.42, 5.5], [8.14, 8.4, 5.5], [8.1, 12.01, 6.65], [13.47, 11.99, 6.67], [13.51, 15.62, 7.76], [10.79, 9.61, 7.77], [8.1, 7.16, 9.01], [10.82, 13.14, 9.1], [8.07, 10.82, 10.25], [13.48, 10.7, 10.27], [10.68, 8.44, 11.32], [13.58, 14.3, 11.3], [10.78, 12.13, 13.04], [5.43, 11.9, 13.18], [9.41, 10.3, 14.25], [13.51, 14.44, 14.76], [10.79, 8.28, 14.87], [13.45, 10.83, 15.84], [7.98, 10.87, 16.1], [10.81, 13.21, 16.99], [8.02, 7.22, 17.11], [10.78, 9.66, 18.33], [13.41, 15.69, 18.37], [13.43, 12.07, 19.49], [8.08, 12.11, 19.54], [8.05, 8.48, 20.63], [10.76, 14.47, 20.64], [13.46, 16.97, 21.9], [10.76, 10.93, 21.94], [13.46, 13.31, 23.11], [8.04, 13.35, 23.14], [3.98, 5.64, 2.29], [1.37, 5.44, 2.31], [-1.4, 5.47, 2.36], [6.72, 5.47, 2.42], [4.02, 9.01, 3.6], [1.34, 3.01, 3.66], [4.01, 3.03, 3.7], [-1.31, 3.01, 3.74], [1.33, 6.63, 4.83], [-1.31, 6.61, 4.83], [4.04, 6.6, 4.88], [6.77, 6.59, 4.9], [4.03, 4.21, 5.99], [4.04, 10.21, 6.0], [1.38, 4.22, 6.02], [-1.32, 4.19, 6.0], [6.74, 7.76, 7.24], [1.37, 1.75, 7.31], [4.05, 7.77, 7.28], [1.37, 7.76, 7.3], [-1.3, 5.37, 8.41], [1.35, 5.38, 8.47], [6.76, 5.34, 8.46], [4.1, 5.34, 8.5], [6.76, 8.96, 9.54], [1.34, 2.98, 9.62], [4.08, 8.92, 9.68], [1.35, 8.9, 9.65], [-1.27, 6.62, 10.74], [4.04, 6.4, 10.91], [6.97, 6.3, 11.0], [-1.72, 4.38, 11.81], [1.95, 9.45, 12.1], [3.93, 8.1, 12.88], [1.85, 5.47, 11.34], [6.88, 7.9, 13.04], [1.24, 2.21, 13.07], [4.09, 10.24, 14.07], [-1.1, 4.11, 14.17], [3.76, 4.29, 14.2], [1.44, 6.52, 15.19], [4.07, 6.65, 15.2], [6.74, 6.57, 15.27], [-1.38, 6.57, 15.35], [1.35, 3.04, 16.46], [4.05, 9.05, 16.49], [1.36, 9.0, 16.5], [6.71, 9.05, 16.61], [4.04, 5.42, 17.7], [6.69, 5.43, 17.72], [1.36, 5.45, 17.72], [-1.39, 5.45, 17.76], [1.36, 7.84, 18.85], [1.32, 1.84, 18.85], [4.01, 7.84, 18.88], [6.69, 7.86, 18.9], [-1.36, 4.29, 20.11], [4.0, 10.29, 20.13], [1.34, 4.26, 20.14], [4.01, 4.25, 20.16], [6.7, 6.69, 21.3], [4.02, 6.67, 21.31], [-1.34, 6.72, 21.32], [1.31, 6.7, 21.36], [-1.38, 3.1, 22.41], [4.05, 9.08, 22.42], [1.3, 3.08, 22.5], [4.04, 3.05, 22.51], [12.06, 11.66, 2.3], [9.45, 11.47, 2.31], [6.68, 11.49, 2.36], [14.8, 11.49, 2.43], [12.1, 15.03, 3.6], [9.42, 9.03, 3.65], [12.09, 9.05, 3.69], [6.76, 9.04, 3.73], [9.41, 12.65, 4.84], [6.77, 12.63, 4.85], [12.12, 12.62, 4.88], [14.85, 12.62, 4.91], [12.11, 10.24, 6.0], [12.14, 16.22, 6.0], [9.45, 10.24, 6.01], [6.76, 10.22, 6.01], [14.84, 13.77, 7.27], [9.47, 7.78, 7.25], [12.13, 13.79, 7.29], [9.45, 13.8, 7.31], [6.74, 11.39, 8.44], [9.44, 11.4, 8.45], [14.79, 11.34, 8.48], [12.17, 11.34, 8.51], [14.85, 14.98, 9.57], [9.43, 9.02, 9.58], [12.18, 14.96, 9.64], [9.44, 15.01, 9.63], [9.52, 12.56, 10.92], [6.62, 12.56, 10.96], [12.14, 12.44, 10.98], [14.87, 12.36, 11.01], [6.54, 10.21, 11.85], [9.57, 10.34, 11.99], [10.64, 16.0, 12.36], [12.06, 14.04, 12.96], [9.45, 14.01, 13.0], [15.0, 13.94, 13.01], [9.28, 8.22, 13.16], [12.18, 16.31, 14.16], [6.95, 10.24, 14.18], [11.83, 10.26, 14.12], [9.45, 12.46, 15.17], [12.08, 12.6, 15.13], [14.85, 12.58, 15.18], [6.68, 12.6, 15.21], [9.4, 9.07, 16.46], [12.13, 15.05, 16.52], [9.43, 15.02, 16.55], [14.78, 15.06, 16.59], [12.13, 11.43, 17.66], [14.76, 11.45, 17.68], [9.43, 11.48, 17.74], [6.68, 11.49, 17.78], [9.44, 13.85, 18.85], [9.41, 7.86, 18.87], [12.09, 13.84, 18.85], [14.78, 13.86, 18.87], [6.72, 10.32, 20.11], [12.09, 16.31, 20.14], [9.42, 10.3, 20.14], [12.09, 10.27, 20.14], [14.78, 12.7, 21.29], [12.11, 12.69, 21.3], [6.74, 12.75, 21.34], [9.39, 12.72, 21.37], [6.7, 9.12, 22.41], [12.13, 15.1, 22.42], [9.38, 9.11, 22.51], [12.12, 9.08, 22.51], [0.04, 6.1, 12.97]]}, "run_times": ["search for forms and paths on the learned potential PET-MAD, 2 runs (95 to 251 atoms): 24 to 18,785 s each on 16 vCPUs (AMD EPYC 9755, Intel Xeon).", "r²SCAN relaxations of forms, paths and saddles in the DFT code, 30 runs (95 to 251 atoms): 9 to 248 s each on one H100.", "force constants on the learned potential PET-MAD, from which DFT's optimiser starts, 25 runs (95 to 251 atoms): 35 to 901 s each on 8 vCPUs (AMD EPYC, AMD EPYC 9755, Intel Xeon).", "search for forms and paths on the learned potential PET-MAD, 15 runs (95 to 251 atoms): 3 to 5,258 s each on 8 vCPUs (AMD EPYC, AMD EPYC 9755, Intel Xeon).", "r²SCAN single point, with a search for lower electronic states, in the DFT code, 12 runs (95 to 251 atoms): 29 to 124 s each on one H100.", "PBEsol stresses of the perfect crystal, for its lattice, in the DFT code (3 atoms): 6 s on 16 vCPUs (AMD EPYC).", "PBEsol single point, with a search for lower electronic states, in the DFT code, 5 runs (95 to 251 atoms): 22 to 42 s each on one H100.", "RPBE stresses of the perfect crystal, for its lattice, in the DFT code (3 atoms): 6 s on 16 vCPUs (AMD EPYC).", "RPBE single point, with a search for lower electronic states, in the DFT code, 5 runs (95 to 251 atoms): 25 to 49 s each on one H100.", "r²SCAN single point, with a search for lower electronic states, in the DFT code (252 atoms): 59 s on one H200.", "PBEsol single point, with a search for lower electronic states, in the DFT code (252 atoms): 736 s on 16 vCPUs (AMD EPYC).", "RPBE single point, with a search for lower electronic states, in the DFT code (252 atoms): 974 s on 16 vCPUs (AMD EPYC).", "r²SCAN relaxations of forms, paths and saddles in the DFT code, 6 runs (95 atoms): 139 to 330 s each on 8 vCPUs (AMD EPYC 9755, Intel Xeon).", "r²SCAN single point, with a search for lower electronic states, in the DFT code, 5 runs (95 to 96 atoms): 488 to 751 s each on 8 vCPUs (AMD EPYC, AMD EPYC 9755, Intel Xeon).", "PBEsol single point, with a search for lower electronic states, in the DFT code, 2 runs (95 to 96 atoms): 212 to 258 s each on 8 vCPUs (AMD EPYC, AMD EPYC 9755).", "RPBE single point, with a search for lower electronic states, in the DFT code, 2 runs (95 to 96 atoms): 197 to 236 s each on 8 vCPUs (AMD EPYC, AMD EPYC 9755)."]}